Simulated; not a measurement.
{"formula": "Ir2HfGa", "space_group": "P4/mmm", "property": "orbital make-up of the electronic states", "method": {"name": "r²SCAN, with Löwdin's projections of the states", "program": "our DFT code", "known_error": "In our tests on 61 crystals, our DFT code and VASP agreed within 0.05 eV on a centre and 1 point on a share nine times in ten, but another choice of orbitals often changes a share by 10 to 60% of itself, and typically moves a centre by 0.1 eV, or by 0.3 for an early metal's d and 0.7 for a metal's p."}, "notes": ["Our DFT code projects the states on free atoms' orbitals, made orthogonal by Löwdin's method, and our own script averages over energy, so counts and shares are approximate.", "A shell's centre is the mean energy of the middle 80% of its filled states, over all its element's atoms, and its marks are the means around their 10% and 90% points. Its count includes its share of the bonds, so a formally empty shell has one too.", "Energies are from the Fermi level, and states are counted down to −12 eV, or −17 for Hf 5d, Ga 4s and Ga 4p. A shell may have gaps between its marks, so its centre is a mean and needn't be a level. Weight in a distant band can pull a mark far out, and the centre too.", "Densities of states are of both spins, and are converged to about 5%, except beside narrow peaks and in dips. Those at the Fermi level are averaged over about 0.1 eV, so beside a steep edge they take in its tail.", "The rest of the states lies in shells that aren't named, such as most elements' outer s, or in no orbital, as between the atoms. Most metals' empty p shells aren't projected on, so their neighbours' counts and shares take in part of that weight.", "These states are calculated without spin–orbit coupling, which would split Hf 5d and Ir 5d."], "caution": "The crystal's structure or ground state is in some doubt; see the notes after the results.", "values": {"filled_shells": {"Ir 5d": {"electrons_per_atom": 8.0, "centre_eV": -3.49, "lower_mark_eV": -5.6, "upper_mark_eV": -1.6}, "Hf 5d": {"electrons_per_atom": 3.0, "centre_eV": -4.16, "lower_mark_eV": -7.0, "upper_mark_eV": -1.4}, "Ga 4s": {"electrons_per_atom": 1.1, "centre_eV": -8.16, "lower_mark_eV": -10.0, "upper_mark_eV": -3.1}, "Ga 4p": {"electrons_per_atom": 2.3, "centre_eV": -4.57, "lower_mark_eV": -7.5, "upper_mark_eV": -1.7}}, "states_at_the_fermi_level_per_eV_per_atom": 0.33, "mean_states_per_eV_per_atom_in_ranges_from_the_fermi_level": {"−1.5 to 0 eV": 0.31, "−0.3 to 0 eV": 0.33, "0 to 0.3 eV": 0.28, "0 to 1.5 eV": 0.54}, "shares_at_the_fermi_level_percent": {"Ir 5d": 37, "Hf 5d": 16, "Ga 4s": 9, "Ga 4p": 8, "the rest": 29}, "states_at_the_fermi_level_per_eV_per_atom_of_its_element": {"Ir 5d": 0.25, "Hf 5d": 0.21, "Ga 4s": 0.12, "Ga 4p": 0.11}}, "structure": {"cell": {"a": 4.184, "c": 3.563}, "sites": [["Ir", "2e", 0, 0.5, 0.5], ["Hf", "1a", 0, 0, 0], ["Ga", "1c", 0.5, 0.5, 0]], "relaxed_in": "r²SCAN", "starting_structure": "a calculated one from the Open Quantum Materials Database"}, "ground_state": {"method": "r²SCAN", "program": "our DFT code", "energy_above_hull_meV_per_atom": 63, "magnetic_order": "none"}, "notes_on_the_results": {"notes": ["Within 1.5 eV of the Fermi level the density of states, per eV and atom and averaged over about 0.1 eV, is highest (1.01) at +1.45 eV. Within 1.5 eV of the Fermi level it is lowest (0.21) at −0.90 eV.", "The remaining notes are on the crystal's structure and ground state.", "The crystal lies 63 meV per atom above another structure of this formula, one from OQMD in space group I4/mmm."]}, "run_times": {"this_property": ["Our DFT code, r²SCAN single point with density of states (4 atoms, 810 k-points, 4,608-point k-mesh for the density of states): 49 s on 4 vCPUs (Intel Xeon)."]}}